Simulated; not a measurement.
{"formula": "ScZr8", "space_group": "I4/mmm", "property": "optical response and colour of a metal", "method": {"name": "r²SCAN", "program": "dft", "known_error": "In our tests on 21 metals, its reflectance near 633 nm missed the measured one by 4 percentage points in the median, but by 19 to 28 in copper, TiN and AuAl₂, and in an earlier test by 38 in VN."}, "notes": ["The spectrum is that of independent particles, without local fields or spin–orbit coupling. The free electrons' damping isn't calculated, but taken as 0.1 eV. The transitions between bands are smeared by 0.1 eV, and their lifetimes, which would smooth peaks and dips, are left out.", "A reflectance is a flat surface's at normal incidence, and the colour is that of its mirror reflection in daylight. They and ε are means over polarisations. The film is free-standing and has that mean ε, and the sunlight is AM1.5G. The sphere is far smaller than the wavelength, and a value for a range is a mean over photon energy.", "The lowest plasmon is taken as the first energy at which ε₁ rises through zero with an ε₂ under 2, or under 5 if that zero is sharp. The strongest peak of energy loss can lie far higher."], "values": {"unscreened_plasma_energy_of_free_electrons_eV": 4.57, "least_unscreened_plasma_energy_over_polarisations_eV": 4.41, "polarisation_of_plasmon_and_onset": "none, as they are those of the mean ε", "lowest_plasmon_eV": 7.81, "interband_onset_eV": null, "reflectance_percent": {"450 nm": 51, "550 nm": 53, "633 nm": 58, "650 nm": 59}, "permittivity_at_633_nm": {"ε1": -5.6, "ε2": 17}, "interband_ε2": {"0.5 eV": 54, "0.75 eV": 36, "1 eV": 37, "1.25 eV": 30, "1.5 eV": 24, "2 eV": 17, "3 eV": 16, "5 eV": 6.3}, "plasmonic_quality_−ε1/ε2_at_633_nm": 0.32, "colour_CIELAB": {"L*": 78, "a*": 3, "b*": 2, "C*": 4}, "sunlight_absorbed_by_an_opaque_piece_percent": 36, "daylight_through_a_10_nm_film_percent": 27, "width_of_hyperbolic_range_eV": 0.0, "absorption_of_a_small_sphere_in_water_um2_per_um3": {"400 to 700 nm": 16, "700 to 1350 nm": 4.9}, "mean_interband_ε2_from_800_to_2500_nm": 35}, "structure": {"cell": {"a": 9.659, "c": 4.51}, "sites": [["Sc", "2a", 0, 0, 0], ["Zr", "8h", 0.3331, 0.3331, 0], ["Zr", "8i", 0.3341, 0, 0]], "relaxed_in": "r²SCAN", "starting_structure": "a calculated one from the Alexandria database"}, "ground_state": {"method": "r²SCAN", "program": "dft", "energy_above_hull_meV_per_atom": 88, "magnetic_order": "none"}, "notes_on_the_results": {"notes": ["The free electrons' plasma energy is 4.57 eV (4.4 across c and 4.9 along c). With the transitions between bands, the lowest plasmon lies at 7.81 eV, where the mean ε₁ rises through zero and ε₂, with the free electrons' part, is 1.4. By axis, the lowest plasmons are: 7.81 eV across c and 7.82 eV along c.", "The mean ε₂ of the transitions between bands is already over 1 at 0.3 eV, the lowest energy that is looked at, so no onset is given. A clear window, in which it stays under 1 just above the plasmon, is looked for only where the plasmon lies under 5 eV.", "The absorption of a small sphere of it in water has no strong, clear peak between 0.5 and 5 eV, but rises to 73 μm² per μm³ by 5 eV. The sphere's plasmon needs ε₁ near −3.5 and a small ε₂.", "The remaining notes are on the crystal's structure and ground state.", "The crystal lies 88 meV per atom above another structure of this formula, one built by analogy with a form of ScZr₂Zn₆, in space group P6/mmm."]}, "run_times": {"this_property": ["r²SCAN single point with independent-particle optics (9 atoms, 320 k-points, 80-point k-mesh for the optics, 163 bands, k·p interpolation between the k-points): 1.8 min on 4 vCPUs (Intel Xeon)."]}}